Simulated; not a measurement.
{"formula": "Ca3EuV4O12", "space_group": "Pm", "property": "relaxed structure and formation energy", "method": {"name": "r²SCAN+U (U = 1 eV on V)", "program": "dft", "known_error": "On oxides and halides with a U in our tests, it missed measured formation enthalpies by 0.03 eV per atom and volumes by 1% on average. Its competing phases and elements may have used any of our builds. Put on one zero, their energies agreed within 0.13 meV per atom in nine of ten, but about one magnetic run in fifty ended in another state."}, "notes": ["A learned potential took the relaxation's first steps, and DFT finished it. No distortion of lower symmetry was looked for, except any that an order of spins or orbitals brings, so the crystal may be unstable against one.", "The hull is built from a list of measured and predicted phases of these elements, in the same method. Most of those were relaxed by a learned potential and then loosely by DFT, which in a few left the potential's cell as it was.", "The energies of the metals with a U, and of O₂, F₂ and Cl₂, each have a shift that is fitted to measured formation enthalpies.", "The states at the Fermi level are averaged over about 0.1 eV.", "A label such as Ca1 counts that element's sites, in the structure's order.", "Our list of phases has no other structure of this formula, so none was compared.", "r²SCAN puts Eu's filled 4f levels too high, which narrows the gap of a compound of divalent Eu or closes it, and its volume can be 5% too small. It also binds trivalent Eu too weakly, by about 0.6 eV for each Eu atom beyond its usual error, in our test against measurement.", "r²SCAN+U can choose the wrong magnetic order, or give one to a crystal that really has none."], "caution": "Some of these results are doubtful; see the notes after them.", "values": {"formation_energy_eV_per_atom": -2.97, "energy_above_hull_meV_per_atom": 0, "band_gap_eV": 0.0, "states_at_fermi_level_per_eV_per_atom": 0.25, "unenhanced_sommerfeld_coefficient_mJ_per_K2_per_mol_of_atoms": 0.59, "density_g_per_cm3": 5.07, "volume_Å3_per_atom": 10.94, "magnetic_order": "ferrimagnetic", "kind_of_order_is_decided_in_this_method": false, "net_moment_μB_per_formula_unit": 6.49, "dimensions_of_bonding": 3, "is_polar": true, "nearest_neighbours_Å": {"V–O": 1.86, "Ca–O": 2.32, "Eu–O": 2.36}, "neighbours": {"Ca1, Ca2 and Ca3": "10 O (8 at 2.32 to 2.66 and 2 at 2.97 to 3.01 Å) [2 more O at 3.17 to 3.22 Å]", "Eu": "10 O at 2.36 to 2.96 Å [2 more O at 3.20 Å]", "V1 and V2": "6 O at 1.86 to 1.98 Å [VO₆ octahedron]", "O1 and O2": "2 V at 1.94 Å (158 to 159° apart) and 4 Ca (2 at 2.32 to 2.44 and 2 at 2.97 to 3.01 Å)", "O3": "2 V at 1.98 Å (160° apart), 1 Ca at 2.33 Å and 2 Eu at 2.50 and 2.92 Å", "O4": "2 V at 1.98 Å (161° apart), 2 Eu at 2.36 and 2.96 Å and 2 Ca at 2.41 and 3.00 Å", "O5, O7 and O8": "2 V at 1.86 to 1.98 Å (155 to 157° apart), 2 Ca at 2.39 to 2.66 Å and 1 Eu at 2.42 to 2.63 Å", "O6": "2 V at 1.86 and 1.98 Å (157° apart) and 3 Ca (1 at 2.39, 1 at 2.62 and 1 at 2.65 Å)"}, "shortest_distances_of_other_pairs_Å": {"Ca–V": 3.12, "Eu–V": 3.17, "Ca–Eu": 3.72, "Ca–Ca": 3.74, "V–V": 3.76}, "lowest_mixture_of_other_formulas": [{"formula": "CaVO3", "space_group": "P2_1/c", "share_of_atoms": 0.667, "formation_energy_eV_per_atom": -2.946, "structure_is_from": "the Materials Project"}, {"formula": "CaEu3V4O12", "space_group": "P1", "share_of_atoms": 0.333, "formation_energy_eV_per_atom": -3.011, "structure_is_by_analogy": true}], "energy_above_that_mixture_meV_per_atom": -2}, "structure": {"cell": {"a": 5.289, "b": 7.715, "c": 5.361, "beta": 90.08}, "sites": [["Ca", "1a", 0, 0, 0], ["Ca", "1a", 0.495, 0, 0.5024], ["Ca", "1b", 0.5017, 0.5, 0.5774], ["Eu", "1b", 0.9941, 0.5, 0.0731], ["V", "2c", 0.497, 0.2468, 0.0399], ["V", "2c", 0.998, 0.2472, 0.54], ["O", "1a", 0.5634, 0, 0.059], ["O", "1a", 0.9304, 0, 0.5492], ["O", "1b", 0.0637, 0.5, 0.5337], ["O", "1b", 0.4367, 0.5, 0.0215], ["O", "2c", 0.2121, 0.2198, 0.2405], ["O", "2c", 0.2793, 0.2153, 0.7429], ["O", "2c", 0.7148, 0.285, 0.3357], ["O", "2c", 0.7801, 0.2778, 0.8356]], "relaxed_in": "r²SCAN+U (U = 1 eV on V)", "before_relaxation": {"source": "a guess, made by putting other elements into another crystal's structure, and relaxing or resizing it with learned potentials", "space_group": "Pm", "cell": {"a": 5.337, "b": 7.543, "c": 5.403, "beta": 90.21}, "sites": [["Ca", "1a", 0, 0, 0], ["Ca", "1a", 0.4863, 0, 0.5014], ["Ca", "1b", 0.5012, 0.5, 0.5762], ["Eu", "1b", 0.9875, 0.5, 0.0745], ["V", "2c", 0.4935, 0.2473, 0.0379], ["V", "2c", 0.9941, 0.2474, 0.5389], ["O", "1a", 0.5592, 0, 0.0556], ["O", "1a", 0.927, 0, 0.5475], ["O", "1b", 0.0617, 0.5, 0.5317], ["O", "1b", 0.4327, 0.5, 0.0215], ["O", "2c", 0.206, 0.2174, 0.2503], ["O", "2c", 0.278, 0.2135, 0.7526], ["O", "2c", 0.708, 0.287, 0.3245], ["O", "2c", 0.7786, 0.2807, 0.8238]]}}, "notes_on_the_results": {"notes": ["Through its 10 O, Ca1 shares faces with 2 Ca and 4 V, edges with 2 Ca, 2 Eu and 4 V, and corners with 8 Ca. Through its 10 O, Ca2 shares faces with 2 Ca and 4 V, edges with 4 Ca and 4 V, and corners with 4 Ca and 4 Eu. Through its 10 O, Ca3 shares faces with 2 Eu and 4 V, edges with 2 Ca, 2 Eu and 4 V, and corners with 8 Ca. Through its 10 O, Eu shares faces with 2 Ca and 4 V, edges with 4 Ca and 4 V, and corners with 4 Ca and 4 Eu. Through its 6 O, each V shares faces with 3 Ca and 1 Eu, edges with 3 Ca and 1 Eu, and corners with 6 V (V–O–V 155 to 161°).", "The formation energy is relative to fcc Ca, distorted bcc Eu (antiferromagnetic in r²SCAN), V's fitted energy and O₂'s fitted energy.", "The relaxed crystal is itself among the listed phases, one built by analogy with a form of Ca₃YTi₄O₁₂.", "Its Eu has a moment of about 6 μB, which marks it as trivalent, or nearly so. The real trivalent ion has no moment in its ground state, since its orbital moment, which is left out here, cancels its spin. r²SCAN+U also puts its one empty majority-spin 4f level at or just above the Fermi level, which closes any real gap or makes it far too narrow.", "The magnetic order is undecided, since most of the net moment is that of Eu spins, alone or in chains or layers, on which the other spins' couplings largely cancel, and no order was obtained that differs only in that these alternate.", "Occupations of the d shells' natural orbitals, out of 1 for each spin, with U = 1 eV on V: V1, majority 0.95, 0.37, 0.33, 0.27, 0.26 and minority 0.30, 0.27, 0.18, 0.16, 0.13; V2, majority 0.95, 0.36, 0.33, 0.27, 0.26 and minority 0.30, 0.27, 0.19, 0.16, 0.13.", "The electrons with a U may settle in several states, and this is the lowest that a search found in this cell.", "The crystal comes out as a metal with its U, which suits insulators: a U favours moments, and an order of charges or orbitals that would open a gap can be missed."]}, "run_times": {"relaxation_and_ground_state": ["The learned potential PET-OMat, first guess at the structure, which DFT may not use (20 atoms): 11 s on 4 vCPUs (AMD EPYC).", "r²SCAN+U single point, 4 runs (20 atoms, spin-polarised): from 37 s (24 k-points, light settings) to 85 s (36 k-points) on 4 vCPUs (Intel Xeon), summing to 3.9 min.", "r²SCAN+U single point, 44 runs (spin-polarised): from 20 s (20 atoms, 90 k-points, light settings) to 4.0 min (40 atoms, 196 k-points) on 16 vCPUs (Intel Xeon), summing to 39 min.", "r²SCAN+U search for the lowest filling of the orbitals, 2 runs (20 atoms, 12 k-points, spin-polarised, light settings): 56 s to 14 min each on 4 vCPUs (Intel Xeon).", "r²SCAN+U relaxation, 3 runs (spin-polarised): from 2.1 min (20 atoms, 180 k-points, 8 steps) to 6.1 min (40 atoms, 100 k-points, 7 steps) on 16 vCPUs (Intel Xeon), summing to 10 min.", "r²SCAN+U single point, 2 runs (20 atoms, 90 k-points, spin-polarised, light settings): 84 to 93 s each on 16 vCPUs (Intel Xeon).", "r²SCAN+U single point with band energies (20 atoms, 392 k-points, bands at 511 k-points, spin-polarised): 3.0 min on 16 vCPUs (Intel Xeon).", "Together these used 16 vCPU-hours."]}}